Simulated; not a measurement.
{"formula": "Al(SH)Se", "space_group": "Cm", "property": "band gap", "method": {"name": "HSE06, without phonons or spin–orbit coupling, but for the values that name the coupling", "program": "dft", "known_error": "In our tests on 150 semiconductors to which it gave 1 to 4 eV, HSE06 missed the measured gap by 0.3 eV on average, and was up to about 1 eV too narrow in ionic ones."}, "notes": ["HSE06's band edges were sought on its k-mesh, at points where the ground state's bands lie at or near their edges, and where its own levels pointed to a narrower gap. So a place that symmetry doesn't fix is usually taken from those bands, and is only rough.", "Coordinates of k are in the reciprocal axes of the conventional cell."], "structure": {"cell": {"a": 6.553, "b": 3.809, "c": 6.486, "beta": 92.42}, "sites": [["Al", "2a", 0, 0, 0], ["H", "2a", 0.188, 0, 0.3685], ["Se", "2a", 0.6607, 0, 0.8341], ["S", "2a", 0.9827, 0, 0.3363]], "relaxed_in": "r²SCAN+rVV10", "starting_structure": "a calculated one from the Alexandria database"}, "values": {"band_gap_eV": 3.1, "gap_type": "indirect, but nearly direct", "valence_top_at": "Γ", "conduction_bottom_at": "near k = (0.96, 0, 0.33)", "least_direct_gap_eV": 3.11, "least_direct_gap_at": "Γ", "band_gap_with_spin_orbit_eV": 3.1}, "ground_state": {"method": "r²SCAN+rVV10", "program": "dft", "energy_above_hull_meV_per_atom": 31, "band_gap_eV": 2.52, "magnetic_order": "none"}, "notes_on_the_results": {"notes": ["Spin–orbit coupling doesn't change the gap in r²SCAN on this structure, and so is taken not to change HSE06's."]}, "run_times": {"this_property": ["HSE06 single point with band energies (4 atoms, 108 k-points, bands at 5 k-points): 8 s on 16 vCPUs (Intel Xeon).", "r²SCAN single point, 2 runs (4 atoms): 6 s (108 k-points) and 13 s (480 k-points) on 4 vCPUs (Intel Xeon).", "r²SCAN single point with band energies, 3 runs (4 atoms, 108 k-points): from 6 s (bands at 10 k-points) to 10 s (bands at 195 k-points) on 4 vCPUs (Intel Xeon), summing to 23 s.", "r²SCAN+SOC single point with band energies (4 atoms, 108 k-points, with a search for the band edges over many further k-points): 11 s on 16 vCPUs (Intel Xeon).", "Together these used 7.9 vCPU-minutes.", "Of these, the runs added for a study of the band edges with spin–orbit coupling (methods run: r²SCAN, r²SCAN+SOC) used 5.7 vCPU-minutes.", "A calculation may also rest on runs that weren't added for it."]}}